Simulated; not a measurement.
{"formula": "TiMoP", "space_group": "P-62m", "property": "optical response and colour of a metal", "method": {"name": "r²SCAN", "program": "dft", "known_error": "In our tests on 21 metals, its reflectance near 633 nm missed the measured one by 4 percentage points in the median, but by 19 to 28 in copper, TiN and AuAl₂, and in an earlier test by 38 in VN."}, "notes": ["The spectrum is that of independent particles, without local fields or spin–orbit coupling. The free electrons' damping isn't calculated, but taken as 0.1 eV. The transitions between bands are smeared by 0.1 eV, and their lifetimes, which would smooth peaks and dips, are left out.", "A reflectance is a flat surface's at normal incidence, and the colour is that of its mirror reflection in daylight. They and ε are means over polarisations. The film is free-standing and has that mean ε, and the sunlight is AM1.5G. The sphere is far smaller than the wavelength, and a value for a range is a mean over photon energy.", "The lowest plasmon is taken as the first energy at which ε₁ rises through zero with an ε₂ under 2, or under 5 if that zero is sharp. The strongest peak of energy loss can lie far higher. Over 8 eV ε₁ often grazes zero, so the plasmon can be many eV wide, and another zero could have counted. Its energy hasn't been tested against measurement."], "values": {"unscreened_plasma_energy_of_free_electrons_eV": 2.54, "least_unscreened_plasma_energy_over_polarisations_eV": 2.12, "polarisation_of_plasmon_and_onset": "along c", "lowest_plasmon_eV": 22.04, "interband_onset_eV": null, "reflectance_percent": {"450 nm": 56, "550 nm": 59, "633 nm": 60, "650 nm": 59}, "permittivity_at_633_nm": {"ε1": 17, "ε2": 40}, "interband_ε2": {"0.5 eV": 35, "0.75 eV": 30, "1 eV": 21, "1.25 eV": 27, "1.5 eV": 26, "2 eV": 40, "3 eV": 24, "5 eV": 7.5}, "colour_CIELAB": {"L*": 81, "a*": 1, "b*": 3, "C*": 3}, "sunlight_absorbed_by_an_opaque_piece_percent": 44, "daylight_through_a_10_nm_film_percent": 13, "width_of_hyperbolic_range_eV": 0.0, "absorption_of_a_small_sphere_in_water_um2_per_um3": {"400 to 700 nm": 8.5, "700 to 1350 nm": 3.0}, "mean_interband_ε2_from_800_to_2500_nm": 26}, "structure": {"cell": {"a": 6.717, "c": 3.286}, "sites": [["Ti", "3f", 0.4028, 0, 0], ["Mo", "3g", 0.7414, 0, 0.5], ["P", "1a", 0, 0, 0], ["P", "2d", "1/3", "2/3", 0.5]], "relaxed_in": "r²SCAN", "starting_structure": "a calculated one, made by putting other elements into a structure from the Materials Project or the Crystallography Open Database and relaxing it with the learned potential PET-OMat"}, "ground_state": {"method": "r²SCAN", "program": "dft", "energy_above_hull_meV_per_atom": 0, "magnetic_order": "none"}, "notes_on_the_results": {"notes": ["The free electrons' plasma energy is 2.54 eV (2.1 across c and 3.2 along c). The plasmon is given for light polarised along c, where the crystal conducts best. That polarisation's ε₁ first rises through zero at 0.66 eV, but with an ε₂ of 27 that is too damped to count as a plasmon. The lowest zero that is sharp, or has little loss, is the plasmon at 22.04 eV.", "Up to 8 eV, the mean ε₂ of the transitions between bands has local peaks of 40 at 2.0 eV and 11 at 5.7 eV. For light polarised along c, the ε₂ of the transitions between bands is already over 1 at 0.3 eV, the lowest energy that is looked at, so no onset is given. A clear window, in which it stays under 1 just above the plasmon, is looked for only where the plasmon lies under 5 eV.", "At 633 nm, depending on the polarisation, it reflects 62% across c and 56% along c, a contrast of 6 points.", "The absorption of a small sphere of it in water has no strong, clear peak between 0.5 and 5 eV, but rises to 65 μm² per μm³ by 5 eV. The sphere's plasmon needs ε₁ near −3.5 and a small ε₂.", "From 5.62 eV to 6.05 eV, ε₁ is negative for one polarisation and positive for another, and that is the widest of several such stretches. But to count as hyperbolic it has to be larger in size than ε₂ in both, and no such range is 0.05 eV wide. Within that stretch it comes nearest at 5.71 eV, where ε is 1.6 + 11i across c and −1.5 + 10i along c."]}, "run_times": {"this_property": ["r²SCAN single point with independent-particle optics (9 atoms, 637 k-points, 70 empty bands, k·p interpolation between the k-points): 20 min on 4 vCPUs (AMD EPYC)."]}}